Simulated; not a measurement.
{"material": "amorphous SiO₂/largely crystalline HfO₂ with an oxide layer of 50% Be and 50% Ce", "family": "dipole layers between amorphous silica and largely crystalline hafnia", "design": {"dopant": "Be", "codopant": "Ce", "share": 50}, "added_cations_1e14_per_cm2": {"Be": 3.63, "Ce": 3.63}, "method": "Learned potentials made this structure. NEP89 quenched the two films, and PET-MAD relaxed them, and then, with every mass set to 25 u, melted the middle of the stack at 5000 K, held it at 3200 K for 4.5 ps, cooled it to 1400 K in 9 ps and then to 100 K, and relaxed it. r²SCAN at 500 eV (PAW, Γ point, dipole correction) then relaxed it for up to 12 steps, towards 0.12 eV/Å. Atoms tagged 0 stayed where the potentials put them, and those tagged 2 moved as one body. The undoped stacks' and crystalline oxides' values were calculated beforehand in the DFT code, with the same PAW files. A threshold shift is the vacuum step of a blank, which is the same stack with a layer of HfO₂, less this stack's.", "check_against_measurements": "This method missed its check: for six elements, differences between mean shifts were 0.32 V off, where 0.25 was allowed and predicting no change gives 0.44. That supports a large change's direction, and not its size. The other quantities are unchecked. No measured shift was compared for Be. No measured shift was compared for Ce.", "limits": "There is no silicon channel, gate metal or fixed charge, and the layer was put at the interface by hand. The potentials have no explicit long-range electrostatics. PET-MAD's energies favour large dipoles more than r²SCAN's do, so it probably exaggerates differences between layers. The slab's free faces can set its gap. The melt's height is fixed by an assumed volume for each oxide, which the added thickness mostly repeats.", "note": "This is one small glass. Its step scatters from glass to glass by 0.6 to 1.2 V, depending on the layer, so only the mean of many is a prediction. A state's shares are as the DFT code divides it among the atoms, and another division would give other shares.", "zero_of_the_shifts": "The blank only adds HfO₂ to HfO₂, which should shift nothing, yet its vacuum step lies 0.26 ± 0.05 V from that of the stack with no layer, for an unknown cause. So the zero of these shifts is unsure by about that much, and those from the blank were mostly more negative than the measured ones.", "threshold_shift_of_all_cells_V": {"mean": -0.338, "standard_error": 0.061, "cells": 125, "mean_from_the_stack_with_no_layer": -0.088}, "r2SCAN": {"vacuum_step_hafnia_less_silica_eV": -0.514, "slab_gap_eV": 0.89, "highest_filled_state_shares": {"Si": 0.0, "O": 0.95, "Hf": 0.04, "Be": 0.0, "Ce": 0.0}, "lowest_empty_state_shares": {"Si": 0.0, "O": 0.04, "Hf": 0.0, "Be": 0.0, "Ce": 0.96}, "threshold_shift_V": -1.568, "largest_force_left_eV_per_angstrom": 0.098, "dopants": {"Be": {"effective_coordination_number": 3.39, "oxygen_bond_angstrom": 1.587, "share_of_its_oxygens_on_Si": 0.75, "share_of_its_oxygens_on_Hf": 0.42}, "Ce": {"effective_coordination_number": 4.75, "oxygen_bond_angstrom": 2.205, "share_of_its_oxygens_on_Si": 0.38, "share_of_its_oxygens_on_Hf": 0.76}}, "Si_O_Si_bridges": 35, "oxygens_on_one_Si": 26, "O_O_bonds": 0}, "structure_from_the_learned_potentials": {"cell_angstrom": [10.5, 10.5, 29.0], "elements": "Si Si Si O O Si O Si O O O O O Si O Si O Si O O O Si O O Si O O O O O Si Si Si O Si Si O Si O O O O Si O Si O O O O O Si Si O O O Si Si O O O Si O O Si O O O O O O O O Hf O O O Hf O O O O O O O O O O O Hf Hf O O O O Hf O Hf Hf Hf Hf Hf O O O O Hf O Hf O Hf Hf O O O O Hf O O Hf O Hf Hf Hf O O Hf Hf O Hf Hf O O O O Hf O O O O O O O O O Be O Ce O Ce Ce O O O O O Be O O O Be O Be Ce O", "tags": "10000010011110101010001000001111110011000001101000111111111011110110100012221221221222211111122111212121121212221121112221122111221221211122122111111111111111111111", "positions_angstrom": [[3.853, 3.612, 13.886], [4.351, 6.326, 9.027], [2.448, 8.462, 8.178], [2.838, 4.144, 6.338], [7.627, 9.33, 5.481], [5.653, 1.527, 7.928], [5.084, 0.86, 9.274], [7.677, 0.293, 6.175], [6.146, 0.677, 6.608], [1.512, 4.412, 10.856], [6.632, 4.009, 10.373], [3.914, 6.143, 10.573], [4.629, 4.782, 14.693], [7.079, 5.138, 6.281], [3.824, 0.041, 13.589], [1.261, 4.443, 6.588], [0.404, 10.499, 11.131], [0.442, 7.311, 6.529], [4.468, 9.578, 11.097], [1.574, 8.473, 6.795], [0.241, 3.421, 5.787], [9.214, 2.897, 6.103], [7.044, 3.904, 14.803], [8.537, 1.519, 5.444], [8.112, 7.9, 6.111], [5.745, 7.101, 8.869], [7.882, 7.853, 7.732], [10.353, 6.924, 7.98], [1.186, 2.132, 12.325], [5.228, 8.286, 13.285], [10.469, 7.677, 9.45], [9.367, 10.163, 10.652], [6.198, 5.111, 14.211], [0.062, 6.745, 10.761], [7.291, 6.694, 8.721], [4.309, 4.074, 7.017], [6.279, 5.202, 12.571], [4.026, 0.982, 14.883], [3.362, 9.729, 8.526], [4.557, 2.524, 7.329], [8.149, 4.062, 5.719], [8.451, 0.153, 7.593], [8.473, 1.536, 8.461], [9.506, 8.951, 9.582], [3.898, 10.472, 9.892], [7.405, 5.312, 7.872], [1.514, 8.28, 9.491], [3.285, 7.091, 8.093], [7.002, 2.208, 8.531], [9.685, 7.836, 5.676], [4.112, 9.21, 12.669], [10.156, 5.476, 13.92], [7.966, 6.658, 10.148], [2.836, 4.398, 12.882], [0.806, 2.241, 9.677], [7.964, 9.236, 15.882], [1.29, 1.323, 10.917], [8.871, 1.038, 9.932], [8.443, 9.76, 11.858], [4.376, 4.826, 8.451], [1.59, 0.64, 16.648], [4.84, 2.836, 12.831], [2.013, 1.695, 17.877], [0.512, 3.845, 9.675], [0.984, 4.418, 8.208], [2.833, 0.985, 10.562], [2.695, 8.405, 12.541], [9.368, 2.627, 7.701], [2.461, 7.869, 16.317], [7.318, 6.586, 5.546], [1.026, 5.926, 5.95], [5.529, 4.662, 6.091], [4.054, 1.092, 18.273], [3.867, 6.433, 21.733], [6.354, 1.187, 23.492], [3.867, 9.933, 21.735], [0.882, 2.934, 19.344], [6.397, 6.434, 21.536], [1.15, 6.429, 21.556], [10.221, 3.035, 17.843], [6.353, 4.685, 23.49], [3.555, 1.18, 23.553], [5.531, 1.263, 15.302], [8.794, 8.181, 23.556], [1.109, 4.68, 23.513], [6.354, 8.19, 23.486], [9.124, 2.926, 21.741], [8.026, 0.246, 16.399], [6.733, 9.851, 19.451], [4.097, 4.89, 18.317], [7.778, 6.285, 17.461], [10.443, 4.692, 19.937], [9.513, 4.129, 10.206], [6.396, 9.94, 21.532], [2.406, 6.431, 23.136], [7.852, 8.23, 19.466], [10.262, 2.08, 14.084], [8.117, 5.08, 11.261], [10.241, 1.178, 22.036], [1.03, 9.896, 19.378], [7.647, 9.932, 23.12], [5.398, 10.2, 17.898], [1.151, 9.932, 21.555], [7.678, 4.609, 19.414], [2.317, 4.317, 19.017], [2.406, 2.929, 23.136], [9.422, 8.505, 15.927], [10.238, 4.678, 22.038], [0.813, 9.929, 17.364], [7.647, 6.431, 23.123], [2.406, 9.931, 23.136], [9.123, 9.929, 21.739], [6.555, 6.572, 14.876], [5.053, 1.302, 19.947], [6.398, 2.93, 21.533], [6.64, 2.839, 19.309], [8.91, 5.693, 12.961], [7.616, 1.132, 19.521], [7.646, 2.928, 23.122], [3.554, 8.181, 23.552], [4.985, 4.683, 22.017], [1.181, 6.253, 19.421], [6.803, 6.534, 19.331], [1.151, 2.925, 21.554], [3.869, 2.932, 21.737], [0.509, 7.377, 15.969], [7.429, 2.012, 15.582], [3.028, 6.702, 18.779], [4.984, 8.184, 22.014], [4.986, 1.183, 22.016], [0.312, 6.368, 17.665], [1.11, 8.182, 23.513], [8.793, 4.678, 23.554], [9.303, 2.95, 15.479], [10.24, 8.181, 22.038], [5.177, 4.831, 19.886], [5.294, 8.142, 19.759], [0.336, 8.115, 19.864], [1.11, 1.182, 23.513], [8.796, 1.177, 23.555], [0.321, 4.048, 13.468], [9.124, 6.43, 21.744], [3.553, 4.682, 23.551], [7.528, 9.159, 14.264], [6.439, 8.002, 14.097], [4.758, 2.995, 17.975], [1.955, 6.649, 11.803], [7.347, 2.889, 17.394], [8.96, 4.554, 17.345], [4.05, 8.299, 17.646], [3.222, 0.3, 16.223], [3.215, 2.426, 14.781], [0.149, 1.105, 19.927], [5.358, 6.354, 17.541], [6.726, 8.423, 16.563], [8.137, 10.199, 13.245], [0.891, 1.041, 15.284], [9.857, 5.646, 15.484], [2.975, 9.94, 19.018], [6.67, 6.865, 16.49], [0.808, 6.668, 13.854], [1.477, 3.715, 12.335], [4.822, 3.981, 11.093], [8.541, 1.124, 13.779]]}, "structure_after_r2SCAN": {"cell_angstrom": [10.5, 10.5, 29.0], "elements": "Si Si Si O O Si O Si O O O O O Si O Si O Si O O O Si O O Si O O O O O Si Si Si O Si Si O Si O O O O Si O Si O O O O O Si Si O O O Si Si O O O Si O O Si O O O O O O O O Hf O O O Hf O O O O O O O O O O O Hf Hf O O O O Hf O Hf Hf Hf Hf Hf O O O O Hf O Hf O Hf Hf O O O O Hf O O Hf O Hf Hf Hf O O Hf Hf O Hf Hf O O O O Hf O O O O O O O O O Be O Ce O Ce Ce O O O O O Be O O O Be O Be Ce O", "tags": "10000010011110101010001000001111110011000001101000111111111011110110100012221221221222211111122111212121121212221121112221122111221221211122122111111111111111111111", "positions_angstrom": [[4.105, 3.424, 13.803], [4.351, 6.326, 9.027], [2.448, 8.462, 8.178], [2.838, 4.144, 6.338], [7.627, 9.33, 5.481], [5.653, 1.527, 7.928], [5.104, 0.849, 9.272], [7.677, 0.293, 6.175], [6.146, 0.677, 6.608], [1.609, 4.376, 10.861], [6.798, 4.142, 10.264], [3.96, 6.118, 10.578], [4.898, 4.56, 14.641], [7.079, 5.138, 6.281], [4.162, -0.133, 13.5], [1.261, 4.443, 6.588], [0.406, 10.484, 11.142], [0.442, 7.311, 6.529], [4.646, 9.423, 11.0], [1.574, 8.473, 6.795], [0.241, 3.421, 5.787], [9.214, 2.897, 6.103], [7.312, 3.652, 14.645], [8.537, 1.519, 5.444], [8.112, 7.9, 6.111], [5.745, 7.101, 8.869], [7.882, 7.853, 7.732], [10.353, 6.924, 7.98], [1.373, 2.057, 12.312], [5.527, 8.097, 13.175], [10.478, 7.66, 9.452], [9.375, 10.156, 10.639], [6.466, 4.902, 14.173], [0.074, 6.691, 10.74], [7.291, 6.694, 8.721], [4.309, 4.074, 7.017], [6.499, 5.095, 12.532], [4.353, 0.784, 14.813], [3.362, 9.729, 8.526], [4.557, 2.524, 7.329], [8.149, 4.062, 5.719], [8.451, 0.153, 7.593], [8.473, 1.536, 8.461], [9.542, 8.954, 9.562], [3.986, 10.38, 9.894], [7.405, 5.312, 7.872], [1.529, 8.254, 9.501], [3.285, 7.091, 8.093], [7.002, 2.208, 8.531], [9.685, 7.836, 5.676], [4.391, 9.024, 12.59], [10.383, 5.362, 13.945], [8.021, 6.691, 10.125], [3.067, 4.237, 12.84], [0.957, 2.196, 9.672], [8.253, 9.019, 15.872], [1.38, 1.239, 10.916], [8.902, 1.048, 9.925], [8.43, 9.724, 11.816], [4.376, 4.826, 8.451], [1.961, 0.35, 16.608], [5.078, 2.714, 12.69], [2.402, 1.361, 17.861], [0.608, 3.798, 9.683], [0.984, 4.418, 8.208], [2.899, 0.797, 10.629], [2.946, 8.252, 12.52], [9.368, 2.627, 7.701], [2.852, 7.572, 16.242], [7.318, 6.586, 5.546], [1.026, 5.926, 5.95], [5.529, 4.662, 6.091], [4.462, 0.8, 18.245], [4.362, 6.126, 21.697], [6.849, 0.88, 23.456], [4.362, 9.626, 21.699], [1.299, 2.63, 19.299], [6.891, 6.127, 21.5], [1.644, 6.122, 21.52], [10.585, 2.674, 17.851], [6.848, 4.378, 23.454], [4.049, 0.872, 23.517], [5.854, 1.087, 15.224], [9.289, 7.874, 23.52], [1.603, 4.373, 23.477], [6.849, 7.883, 23.45], [9.618, 2.619, 21.705], [8.282, 0.035, 16.379], [7.151, 9.588, 19.394], [4.52, 4.595, 18.282], [8.154, 6.017, 17.426], [10.893, 4.401, 19.884], [9.611, 4.048, 10.224], [6.891, 9.633, 21.496], [2.9, 6.123, 23.1], [8.294, 7.979, 19.409], [10.572, 1.92, 14.117], [8.308, 5.134, 11.254], [10.736, 0.871, 22.0], [1.467, 9.591, 19.347], [8.142, 9.624, 23.084], [5.779, 9.923, 17.84], [1.645, 9.624, 21.519], [8.118, 4.345, 19.41], [2.713, 4.025, 18.888], [2.9, 2.622, 23.1], [9.724, 8.329, 15.905], [10.733, 4.371, 22.002], [1.248, 9.566, 17.288], [8.141, 6.124, 23.087], [2.9, 9.624, 23.1], [9.618, 9.622, 21.703], [6.835, 6.359, 14.834], [5.482, 0.992, 19.906], [6.893, 2.622, 21.497], [7.048, 2.584, 19.278], [9.124, 5.604, 12.997], [8.023, 0.869, 19.434], [8.141, 2.62, 23.086], [4.049, 7.873, 23.516], [5.48, 4.376, 21.981], [1.644, 5.953, 19.394], [7.241, 6.285, 19.299], [1.646, 2.618, 21.518], [4.364, 2.625, 21.701], [0.844, 7.234, 16.023], [7.749, 1.835, 15.575], [3.48, 6.42, 18.755], [5.479, 7.877, 21.978], [5.481, 0.876, 21.98], [0.721, 6.165, 17.672], [1.604, 7.875, 23.477], [9.287, 4.37, 23.518], [9.609, 2.81, 15.483], [10.734, 7.874, 22.002], [5.614, 4.507, 19.844], [5.755, 7.845, 19.707], [0.796, 7.815, 19.843], [1.605, 0.875, 23.477], [9.291, 0.87, 23.519], [0.55, 3.946, 13.478], [9.619, 6.123, 21.708], [4.048, 4.375, 23.515], [7.793, 8.952, 14.256], [6.715, 7.793, 14.044], [5.149, 2.696, 17.942], [2.015, 6.588, 11.781], [7.699, 2.727, 17.355], [9.414, 4.314, 17.416], [4.472, 8.0, 17.572], [3.576, 0.056, 16.128], [3.511, 2.209, 14.684], [0.604, 0.791, 19.9], [5.742, 6.054, 17.471], [7.056, 8.156, 16.568], [8.343, 10.049, 13.266], [1.196, 0.846, 15.309], [10.198, 5.51, 15.52], [3.397, 9.618, 18.963], [7.038, 6.591, 16.465], [1.024, 6.574, 13.806], [1.664, 3.636, 12.331], [5.04, 3.979, 11.049], [8.887, 0.927, 13.8]]}, "run_times": ["melt and quench of 2 cells with the learned potential PET-MAD, 64 runs (164 atoms): 2,115 to 5,025 s each on 4 vCPUs (AMD EPYC, Intel Xeon).", "r²SCAN relaxation, 128 runs (164 atoms): 393 to 2,494 s each on 16 vCPUs (AMD EPYC, Intel Xeon).", "HSE06 single point, 4 runs (164 atoms): 397 to 763 s each on 16 vCPUs (AMD EPYC)."]}